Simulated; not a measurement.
{"formula": "Ag2SbBr5", "space_group": "Cm", "property": "effective masses", "method": {"name": "r²SCAN+rVV10 without spin–orbit coupling or phonons, as the bare bands' conductivity masses, averaged over each edge's carriers at 300 K", "program": "The DFT code and BoltzTraP2 26.3.1", "known_error": "In our tests against HSE06 with spin–orbit coupling, r²SCAN's mean masses were 8% off for the electrons of 12 semiconductors and 13% off for the holes of nine, which were mostly too light."}, "notes": ["A carrier's mass is the harmonic mean over directions.", "The distance to the next band is the least at one k-point, among the states within 0.1 eV of the edge.", "Spin–orbit coupling on its heavy atoms can change the masses markedly.", "Coordinates of k are in the reciprocal axes of the conventional cell.", "The remaining notes are on the crystal's structure and ground state.", "r²SCAN+rVV10 puts Cu's and Ag's filled d levels too high, so such a compound's gap is typically 1 to 2 eV too narrow, and can close."], "values": {"electron_mass_mₑ": 0.63, "electron_masses_by_direction_mₑ": {"along b": 0.37, "at 3° from [10−1]": 0.55, "at 22° from the normal to the ab plane": 3.5}, "electron_mass_within_layers_mₑ": 0.66, "electron_density_of_states_mass_mₑ": 0.85, "effective_density_of_conduction_states_at_300_K_per_cm3": 2e+19, "conduction_bottom_at": "zone-boundary point k = (1, 0, 0)", "distance_to_the_next_conduction_band_eV": 0.73, "hole_mass_mₑ": 2.1, "hole_masses_by_direction_mₑ": {"at 26° from the normal to the ab plane": 1.0, "along b": 3.5, "at 7° from [10−1]": 8.0}, "hole_mass_within_layers_mₑ": 1.6, "hole_density_of_states_mass_mₑ": 5.9, "effective_density_of_valence_states_at_300_K_per_cm3": 3.6e+20, "valence_top_at": "near k = (0.37, 0.32, 0.35)", "distance_to_the_next_valence_band_eV": 0.28}, "structure": {"cell": {"a": 12.582, "b": 7.381, "c": 6.17, "beta": 119.03}, "sites": [["Ag", "4b", 0, 0.2217, 0], ["Sb", "2a", 0.3501, 0, 0.3212], ["Br", "2a", 0.1591, 0, 0.8747], ["Br", "2a", 0.5639, 0, 0.8347], ["Br", "2a", 0.918, 0, 0.1966], ["Br", "4b", 0.2654, 0.2506, 0.4783]], "relaxed_in": "r²SCAN+rVV10", "starting_structure": "a calculated one from the Alexandria database"}, "ground_state": {"method": "r²SCAN+rVV10", "program": "dft", "energy_above_hull_meV_per_atom": 89, "magnetic_order": "none"}, "notes_on_the_results": {"notes": ["The valence band comes within 0.02 eV of its top at a point near k = (0, 0.29, 0.5) too.", "The remaining notes are on the crystal's structure and ground state.", "The crystal's relaxation began in space group P1 with 8 atoms in the primitive cell, and ended within 0.03 Å of the higher symmetry of space group Cm."]}, "run_times": {"this_property": ["r²SCAN+rVV10 single point with band energies, 5 runs (8 atoms, 32 k-points): from 11 s (bands at 73 k-points) to 27 s (bands at 290 k-points) on 16 vCPUs, summing to 94 s.", "r²SCAN+rVV10 single point with band energies (8 atoms, 32 k-points, bands at 1 k-point): 11 s on 4 vCPUs (Intel Xeon).", "BoltzTraP2, band interpolation and Boltzmann transport (8 atoms, 3 bands, 583 irreducible k-points): 6 s on 4 vCPUs (AMD EPYC).", "Together these used 26 vCPU-minutes."]}}